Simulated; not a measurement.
{"material": "amorphous Ti₅₈Hf₃₁Sr₁₁ oxide", "family": "amorphous high-κ oxides", "design": {"base": "Ti", "second": "Hf", "second_percent": 31, "third": "Sr", "third_percent": 11, "fourth": null, "fourth_percent": 0, "nitrogen": 0}, "nominal_atomic_percent": {"Hf": 10.73, "O": 65.4, "Sr": 3.81, "Ti": 20.07}, "method": "One cell of this glass, which learned potentials quenched from the melt and DFT then relaxed. One cell's values scatter about the glass's. Springs kept the hot anions from pairing. So fast a quench leaves more disorder than a real glass has, and the composition may really crystallise or unmix. VASP then calculated the cells in r²SCAN+rVV10 at one k-point, without spin. A cell counts as relaxed if no force is over 0.15 eV/Å. A learned potential proposes how the ions follow a strain or a field, and directions in which it slides are pinned. That can leave one cell's modulus a fifth too high. The moduli are Voigt's averages, an upper bound. Neighbours are counted within 1.32 times the cation's usual distance to its three nearest anions, and their means are over the cations. The mean bond length averages each kind of bond's median. The formation energy is from the elements' crystals and molecules, whose runs had their own cutoff and k-meshes, with no correction. The electrons' responses are plain r²SCAN's. The spectrum is of independent electrons on a finer mesh, with the empty bands raised by HSE06's shift. Tauc's line is fitted where α is 30,000 to 200,000 per cm, and no gap is given where it ends well below the cells' lowest transitions. The index is at 633 nm, from ε∞ in a finite field, with that spectrum's dispersion.", "check_against_measurements": {"summary": "Against measurements on dense films and bulk glasses of oxides and oxynitrides, this method's mean error, and its root-mean-square error in a change, were: density 1% low and 5% (45 cases); Young's modulus 18% low and 21% (29 cases); index 1% high and 3% (34 cases); dielectric constant κ 3% low and 37% (76 cases); Tauc gap 13% low and 23% (31 cases, and 1 with no value). Over amorphous materials of all sorts, they were 1% high and 2% for 50 bond lengths, and 1% high and 13% for 53 coordination numbers. No formation energy or thermal conductivity was compared.", "properties": {"density": {"bar": "met", "least_change_taken_as_resolved": "12%"}, "Young's modulus": {"bar": "missed, with an error in a change of 21% (23% among films), against a bar of 11% and 64% for predicting no change", "least_change_taken_as_resolved": "26%"}, "refractive index": {"bar": "missed, with an error in a change of 4.1% among films, against a bar of 3.5% and 19% for predicting no change", "least_change_taken_as_resolved": "7%"}, "dielectric constant κ": {"bar": "missed, with an error in a change of 37% (45% among films), against a bar of 15% and 90% for predicting no change", "least_change_taken_as_resolved": "57%"}, "Tauc gap": {"bar": "missed, with an error in a change of 23%, against a bar of 9% and 39% for predicting no change", "least_change_taken_as_resolved": "26%"}, "mean bond length": {"bar": "missed, with an error in a change of 2.7% among films, against a bar of 2% and 22% for predicting no change", "least_change_taken_as_resolved": "4%"}, "mean coordination number": {"bar": "missed, with an error in a change of 13% (15% among films), against a bar of 10% and 69% for predicting no change", "least_change_taken_as_resolved": "17%"}}}, "atoms_in_the_cell": {"Hf": 11, "O": 65, "Sr": 3, "Ti": 20}, "density_g_per_cm3": 6.062, "youngs_modulus_gpa": 141.08, "mean_coordination": 6.353, "mean_bond_length_angstrom": 2.099, "formation_energy_ev_per_atom": -3.495, "static_dielectric_constant": 27.446, "refractive_index": 2.27, "tauc_gap_ev": 4.278, "bulk_modulus_gpa": 109.263, "shear_modulus_gpa": 54.904, "electronic_dielectric_constant": 4.906, "hse06_gap_between_levels_at_gamma_ev": 4.194, "failures": [], "structure_from_the_learned_potential": {"cubic_cell_side_angstrom": 10.5, "positions_angstrom": {"Hf": [[6.379, 4.932, 1.084], [5.645, 0.997, 2.653], [9.293, 0.723, 7.371], [3.645, 8.502, 4.161], [1.396, 5.121, 2.683], [0.525, 0.282, 4.551], [6.964, 5.658, 5.474], [3.397, 3.223, 1.13], [3.13, 10.078, 0.994], [0.727, 8.362, 2.432], [1.707, 10.427, 8.542]], "O": [[2.847, 1.39, 7.416], [3.218, 7.417, 5.835], [2.375, 5.272, 0.916], [2.148, 1.459, 4.811], [5.132, 3.44, 8.229], [4.823, 5.975, 7.142], [8.036, 2.245, 7.806], [5.466, 3.318, 2.358], [5.378, 1.329, 7.048], [1.955, 8.288, 0.693], [9.483, 9.304, 3.835], [9.552, 10.139, 1.145], [4.561, 8.544, 0.837], [4.032, 9.839, 5.709], [9.635, 2.274, 0.23], [3.697, 10.372, 9.36], [5.968, 1.428, 9.702], [0.662, 10.012, 6.601], [5.474, 7.933, 3.749], [8.969, 5.023, 5.436], [6.246, 5.944, 9.579], [1.535, 8.885, 4.518], [3.053, 3.824, 3.155], [1.994, 5.378, 4.757], [2.495, 7.175, 2.798], [0.437, 1.572, 8.309], [10.085, 7.54, 5.949], [1.001, 3.686, 6.517], [7.773, 4.796, 2.64], [9.936, 1.259, 2.979], [2.844, 4.739, 8.068], [8.442, 0.244, 9.352], [1.492, 0.428, 0.012], [7.231, 4.838, 7.377], [4.124, 1.361, 1.208], [9.79, 1.462, 5.594], [0.024, 6.522, 3.531], [1.425, 2.744, 1.546], [9.154, 5.733, 9.321], [0.005, 9.086, 9.045], [4.135, 10.037, 2.878], [3.657, 6.709, 9.585], [5.197, 5.472, 4.45], [7.385, 1.458, 1.477], [1.273, 6.312, 6.892], [9.754, 7.605, 1.28], [0.585, 4.086, 9.365], [7.309, 0.797, 3.873], [10.105, 4.987, 1.463], [2.953, 2.604, 9.599], [4.723, 4.259, 0.064], [0.376, 3.836, 3.939], [7.665, 3.751, 10.412], [3.604, 3.671, 5.701], [7.306, 6.861, 1.38], [1.457, 10.302, 2.436], [7.776, 8.119, 9.27], [4.903, 6.236, 1.763], [6.514, 3.521, 5.325], [7.928, 7.048, 4.099], [8.243, 9.776, 6.43], [2.309, 8.569, 7.937], [7.366, 7.271, 6.673], [6.865, 9.591, 2.009], [4.795, 1.774, 4.318]], "Sr": [[1.061, 6.636, 9.341], [8.598, 2.943, 4.04], [4.799, 8.467, 7.91]], "Ti": [[5.941, 7.988, 2.017], [0.373, 1.296, 1.276], [9.088, 9.139, 10.091], [3.42, 6.905, 0.898], [0.128, 5.654, 5.417], [8.43, 10.464, 2.703], [8.528, 8.317, 5.477], [3.96, 1.1, 5.852], [7.684, 1.768, 10.24], [4.428, 1.622, 8.776], [3.126, 5.539, 6.375], [1.599, 3.106, 8.283], [4.565, 5.175, 8.858], [4.797, 3.782, 4.119], [1.836, 3.291, 4.951], [8.768, 6.342, 2.49], [9.562, 4.159, 10.438], [6.589, 3.091, 7.154], [7.681, 6.418, 8.559], [1.463, 8.19, 6.365]]}}, "structure_relaxed_by_dft": {"cubic_cell_side_angstrom": 10.498, "positions_angstrom": {"Hf": [[6.377, 4.93, 1.086], [5.64, 0.975, 2.645], [9.299, 0.731, 7.37], [3.649, 8.472, 4.164], [1.403, 5.123, 2.685], [0.524, 0.276, 4.547], [6.944, 5.663, 5.478], [3.392, 3.224, 1.125], [3.131, 10.073, 0.984], [0.714, 8.37, 2.436], [1.712, 10.422, 8.544]], "O": [[2.85, 1.395, 7.417], [3.222, 7.41, 5.839], [2.383, 5.27, 0.917], [2.149, 1.453, 4.815], [5.128, 3.441, 8.222], [4.836, 5.972, 7.138], [8.033, 2.248, 7.809], [5.462, 3.328, 2.35], [5.377, 1.335, 7.041], [1.954, 8.29, 0.697], [9.499, 9.306, 3.831], [9.559, 10.127, 1.144], [4.567, 8.541, 0.81], [4.036, 9.835, 5.703], [9.633, 2.265, 0.218], [3.69, 10.374, 9.366], [5.967, 1.433, 9.7], [0.657, 10.01, 6.6], [5.497, 7.934, 3.754], [8.964, 5.033, 5.442], [6.247, 5.94, 9.585], [1.55, 8.889, 4.517], [3.045, 3.813, 3.151], [2.0, 5.38, 4.753], [2.511, 7.181, 2.8], [0.444, 1.574, 8.3], [10.088, 7.547, 5.948], [1.002, 3.706, 6.511], [7.772, 4.793, 2.65], [9.927, 1.259, 2.977], [2.851, 4.728, 8.061], [8.437, 0.245, 9.348], [1.485, 0.422, 0.012], [7.222, 4.839, 7.377], [4.121, 1.36, 1.213], [9.794, 1.472, 5.594], [0.03, 6.528, 3.533], [1.416, 2.754, 1.536], [9.147, 5.726, 9.331], [10.496, 9.095, 9.046], [4.133, 10.005, 2.864], [3.652, 6.703, 9.579], [5.172, 5.472, 4.459], [7.377, 1.46, 1.478], [1.278, 6.307, 6.891], [9.744, 7.603, 1.292], [0.585, 4.09, 9.358], [7.304, 0.784, 3.874], [10.108, 4.99, 1.463], [2.945, 2.605, 9.601], [4.728, 4.249, 0.057], [0.372, 3.853, 3.948], [7.667, 3.749, 10.426], [3.598, 3.665, 5.694], [7.306, 6.855, 1.385], [1.446, 10.309, 2.443], [7.767, 8.113, 9.266], [4.905, 6.239, 1.755], [6.503, 3.534, 5.316], [7.927, 7.05, 4.106], [8.251, 9.786, 6.42], [2.308, 8.569, 7.933], [7.362, 7.275, 6.676], [6.863, 9.591, 1.998], [4.792, 1.768, 4.303]], "Sr": [[1.054, 6.636, 9.347], [8.589, 2.937, 4.047], [4.8, 8.462, 7.949]], "Ti": [[5.937, 7.983, 2.013], [0.379, 1.294, 1.276], [9.075, 9.14, 10.088], [3.416, 6.913, 0.898], [0.139, 5.632, 5.425], [8.428, 10.458, 2.7], [8.523, 8.313, 5.487], [3.959, 1.096, 5.84], [7.681, 1.775, 10.238], [4.432, 1.635, 8.762], [3.132, 5.53, 6.368], [1.605, 3.105, 8.281], [4.568, 5.168, 8.862], [4.788, 3.777, 4.101], [1.832, 3.279, 4.949], [8.771, 6.338, 2.505], [9.571, 4.153, 10.442], [6.587, 3.092, 7.142], [7.68, 6.412, 8.559], [1.45, 8.198, 6.356]]}}, "run_times": ["melt and quench on the learned potential PET-MAD-S 1.6 (with VASP's single points, to correct its pressure), 6 runs (98 to 101 atoms): 6,459 to 10,129 s each on 4 vCPUs (AMD EPYC).", "r²SCAN+rVV10 relaxation in VASP, 6 runs (98 to 101 atoms): 394 to 1,583 s each on 16 vCPUs (AMD EPYC, Intel Xeon).", "r²SCAN response to a field in VASP, 4 runs (98 to 101 atoms): 783 to 2,538 s each on 16 vCPUs (AMD EPYC).", "r²SCAN+rVV10 force constants in VASP, 4 runs (98 to 101 atoms): 408 to 2,420 s each on 16 vCPUs (AMD EPYC).", "r²SCAN+rVV10 elastic constants in VASP, 6 runs (98 to 101 atoms): 995 to 1,627 s each on 16 vCPUs (AMD EPYC).", "HSE06 levels in VASP, 4 runs (98 to 101 atoms): 134 to 337 s each on 16 vCPUs (AMD EPYC, Intel Xeon).", "r²SCAN optical spectrum in VASP, 4 runs (98 to 101 atoms): 531 to 1,030 s each on 16 vCPUs (AMD EPYC, Intel Xeon)."]}